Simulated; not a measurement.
{"material": "amorphous Ta₀.₇La₀.₃O₂.₂ on monolayer MoSe₂", "family": "amorphous insulators on monolayer channels", "design": {"channel": "MoSe2", "host": "Ta", "guest": "La", "share": 0.3, "nitrogen": 0}, "what": "one periodic stack of amorphous Ta₀.₇La₀.₃O₂.₂ and monolayer MoSe₂, with two interfaces", "formula": "La11Mo12Ta25H8O83Se24", "method": "A stack is periodic, with one perfect trigonal prismatic sheet of 12 formula units between the two faces of a film of the insulator. The film was melted and quenched alone by the learned potential PET-MAD, with every mass set to 25 u, and four hydrogens on each face, which extra anions balance (two H₂O in an oxide). Restraints kept it within 21 Å, the anions apart, and each hydrogen on an anion near its face. That potential, with D3's dispersion, laid the sheet on the film and set the stack's height. Then r²SCAN+rVV10 relaxed its atoms for up to about eight steps at Γ, and r²SCAN at one other k-point lined up the sheet and the film's middle by the potentials at their atoms. The insulator's edges are medians over 6 cells of the glass alone, which PET-MAD quenched and r²SCAN relaxed. They are from PBE0 with 1/ε∞ of exact exchange, in one snapshot of PET-MAD's zero-point and 300 K vibrations. The sheet is cut from the 2H crystal, as r²SCAN+rVV10 relaxes that. Its edges are the free sheet's in HSE06, each moved as spin–orbit coupling moves r²SCAN's. The code is our DFT code, but for the crystal, the spin–orbit shifts and the glass's ε∞, which are VASP's.", "check_against_measurements": {"summary": "This method failed its check, against 20 barriers for holes by photoemission on MoS₂ and WS₂ of one or more layers. A change of insulator was 1.31 eV off (root mean square), where 0.5 was allowed and predicting no change gives 1.28. The values were 1.0 eV off, and the worst, one each of TiO₂ and ZnO, 2.5 eV. Three changes of channel on silica were 0.95 eV off, against 0.57. Six conduction edges by internal photoemission were from 0.4 eV too low to 1.4 eV too high. These figures are from before hydrogen was tethered to the anions in the melt. The channel's gap, which the barrier for electrons subtracts, is unchecked, as are the density, the permittivity and the bonds.", "properties": {}}, "caveats": ["The barriers rest on the dipoles of the film's faces, which the potential and the assumed amount of hydrogen set, and the standard errors leave that out. The potential feels no long-range field, and nothing keeps a film unpolarised. So a stack's barriers are for the film's middle, between faces whose own can differ by 2 eV. An insulator that is grown on a sheet may meet it quite differently, and its screening of the sheet's gap isn't included.", "A stack has a gap if r²SCAN gives it over 0.3 eV at its one k-point. The others are averaged in, and the mean is unsound if they are the majority.", "By our own rule, a cell is partly crystallised if its cations' strongest Bragg peak is over half a perfect crystal's. Glassy ones have 0.15 to 0.4 of it, and some lie between.", "The hybrid's gaps of these glasses can miss those of real films by about 2 eV either way. Silica's is 9.9 eV against a measured 8.9 (Afanas'ev and Stesmans, 2000).", "The quick quench leaves defects in some films, such as molecules of water, or silicon with under four anions."], "this_stack": {"electron_barrier_ev": 1.903, "hole_barrier_ev": 2.023, "r2scan_gap_at_one_k_point_ev": 1.997}, "mean_of_all_stacks": {"electron_barrier_ev": 1.493, "hole_barrier_ev": 2.435, "percent_with_a_gap": 100.0}, "partly_crystallised": false, "strongest_bragg_peak_of_the_cations": 0.23, "closest_pair_across_without_hydrogen": {"atoms": "Se–O", "angstrom": 3.09}, "hydrogens_on_no_anion": 0, "oxygens_with_two_or_more_hydrogens": 1, "quench_ps": 14.1, "structure_from_learned_potential": {"lattice_angstrom": [[11.46, 0.0, 0.0], [-5.73, 9.924, 0.0], [0.0, 0.0, 26.231]], "sites_fractional": [["Mo", 0.1747, 0.6704, 0.0671], ["Se", 0.8392, 0.3364, 0.0031], ["Se", 0.841, 0.3378, 0.1292], ["Mo", 0.3402, 0.0033, 0.0668], ["Se", 0.0087, 0.6701, 0.0043], ["Se", 0.0054, 0.6708, 0.1287], ["Mo", 0.1733, 0.1703, 0.066], ["Se", 0.8404, 0.8374, 0.0023], ["Se", 0.839, 0.8358, 0.1291], ["Mo", 0.3403, 0.5042, 0.066], ["Se", 0.006, 0.1698, 0.003], ["Se", 0.007, 0.1707, 0.1292], ["Mo", 0.504, 0.8345, 0.0676], ["Se", 0.1734, 0.5047, 0.0031], ["Se", 0.1738, 0.5025, 0.1294], ["Mo", 0.5067, 0.3373, 0.0659], ["Se", 0.1743, 0.0035, 0.0032], ["Se", 0.1728, 0.0041, 0.1292], ["Mo", 0.6726, 0.6704, 0.0654], ["Se", 0.3399, 0.3373, 0.0029], ["Se", 0.3399, 0.3372, 0.1288], ["Mo", 0.8408, 0.0032, 0.0666], ["Se", 0.5058, 0.6711, 0.003], ["Se", 0.5067, 0.6687, 0.1295], ["Mo", 0.6729, 0.1716, 0.0672], ["Se", 0.34, 0.8365, 0.0039], ["Se", 0.3393, 0.8372, 0.1306], ["Mo", 0.8393, 0.5031, 0.066], ["Se", 0.5065, 0.1695, 0.0034], ["Se", 0.5064, 0.1715, 0.1299], ["Mo", 0.0069, 0.8376, 0.0659], ["Se", 0.6737, 0.5038, 0.0024], ["Se", 0.6726, 0.5046, 0.1284], ["Mo", 0.0069, 0.3372, 0.066], ["Se", 0.6708, 0.0023, 0.0064], ["Se", 0.6734, 0.0037, 0.1299], ["La", 0.3051, 0.4439, 0.77], ["O", 0.113, 0.9197, 0.5682], ["O", 0.2643, 0.9938, 0.4986], ["Ta", 0.5563, 0.427, 0.67], ["Ta", 0.9374, 0.105, 0.7634], ["O", 0.1512, 0.3686, 0.4327], ["O", 0.3049, 0.9312, 0.4008], ["O", 0.8255, 0.4801, 0.3386], ["O", 0.0501, 0.8105, 0.4522], ["O", 0.1511, 0.907, 0.8423], ["O", 0.0183, 0.5327, 0.2362], ["Ta", 0.0381, 0.2246, 0.5852], ["O", 0.8496, 0.7689, 0.37], ["O", 0.8514, 0.0801, 0.5985], ["O", 0.5287, 0.6651, 0.7576], ["La", 0.6412, 0.067, 0.4819], ["O", 0.2281, 0.7343, 0.8805], ["O", 0.3789, 0.389, 0.4685], ["O", 0.1004, 0.8285, 0.6621], ["O", 0.5759, 0.1269, 0.4075], ["O", 0.906, 0.8795, 0.6263], ["Ta", 0.0679, 0.9821, 0.6646], ["O", 0.6244, 0.5449, 0.2969], ["O", 0.8439, 0.1602, 0.437], ["Ta", 0.6803, 0.4194, 0.2973], ["Ta", 0.3641, 0.7922, 0.316], ["O", 0.0713, 0.908, 0.3258], ["O", 0.8067, 0.1143, 0.7158], ["O", 0.7509, 0.4142, 0.2331], ["O", 0.485, 0.8959, 0.8332], ["O", 0.9954, 0.0534, 0.5356], ["La", 0.8814, 0.5485, 0.5075], ["O", 0.5644, 0.0986, 0.6682], ["La", 0.4655, 0.7843, 0.5794], ["O", 0.7393, 0.5162, 0.805], ["La", 0.0081, 0.6612, 0.3734], ["O", 0.6579, 0.7813, 0.6072], ["Ta", 0.317, 0.0388, 0.5733], ["Ta", 0.4411, 0.097, 0.3651], ["O", 0.9826, 0.3083, 0.5289], ["La", 0.8709, 0.7775, 0.8495], ["Ta", 0.094, 0.74, 0.597], ["Ta", 0.5324, 0.7427, 0.8207], ["O", 0.4401, 0.3652, 0.7249], ["Ta", 0.2971, 0.8653, 0.826], ["O", 0.4169, 0.589, 0.5317], ["O", 0.8501, 0.801, 0.5138], ["O", 0.6213, 0.7174, 0.4255], ["O", 0.361, 0.6036, 0.8364], ["O", 0.1735, 0.1358, 0.4597], ["Ta", 0.981, 0.3215, 0.458], ["O", 0.6411, 0.7116, 0.862], ["O", 0.6706, 0.364, 0.7214], ["Ta", 0.8098, 0.9084, 0.5678], ["O", 0.1776, 0.681, 0.3148], ["O", 0.9174, 0.6113, 0.5933], ["O", 0.5079, 0.0951, 0.5537], ["Ta", 0.1924, 0.0644, 0.8002], ["O", 0.1322, 0.7098, 0.5269], ["O", 0.3158, 0.8778, 0.5972], ["O", 0.8978, 0.7548, 0.7619], ["O", 0.409, 0.8418, 0.4876], ["O", 0.462, 0.4548, 0.6189], ["O", 0.0084, 0.0245, 0.8154], ["O", 0.4488, 0.7673, 0.3718], ["Ta", 0.2677, 0.2897, 0.4063], ["O", 0.8597, 0.3421, 0.6663], ["O", 0.6226, 0.181, 0.8685], ["O", 0.9319, 0.9543, 0.4343], ["O", 0.6965, 0.5986, 0.6903], ["O", 0.1614, 0.4907, 0.7257], ["O", 0.6249, 0.3388, 0.6253], ["O", 0.5474, 0.245, 0.3158], ["O", 0.2876, 0.0715, 0.6403], ["O", 0.369, 0.0512, 0.798], ["Ta", 0.4016, 0.4189, 0.5404], ["O", 0.1921, 0.667, 0.4269], ["Ta", 0.0481, 0.4824, 0.6766], ["O", 0.9606, 0.5581, 0.7206], ["O", 0.4592, 0.7506, 0.2714], ["O", 0.1781, 0.0297, 0.7314], ["Ta", 0.7117, 0.2119, 0.7036], ["O", 0.8242, 0.9611, 0.3252], ["Ta", 0.2473, 0.8253, 0.4635], ["O", 0.309, 0.2453, 0.8174], ["Ta", 0.5913, 0.2944, 0.5568], ["O", 0.7324, 0.3057, 0.518], ["O", 0.7236, 0.0081, 0.8921], ["O", 0.6399, 0.1554, 0.7741], ["La", 0.6205, 0.7302, 0.3273], ["O", 0.3937, 0.2318, 0.5537], ["O", 0.6739, 0.9119, 0.5261], ["La", 0.3485, 0.9117, 0.6905], ["O", 0.4849, 0.8227, 0.6679], ["O", 0.4115, 0.9753, 0.3079], ["Ta", 0.9671, 0.9796, 0.3608], ["O", 0.1021, 0.2409, 0.7507], ["Ta", 0.0753, 0.9753, 0.4916], ["O", 0.2177, 0.3186, 0.5542], ["O", 0.934, 0.978, 0.7137], ["O", 0.9463, 0.457, 0.4401], ["O", 0.1061, 0.1431, 0.6325], ["O", 0.873, 0.1838, 0.8161], ["O", 0.782, 0.5868, 0.4407], ["Ta", 0.7906, 0.7502, 0.4412], ["O", 0.1572, 0.636, 0.6352], ["La", 0.3709, 0.6068, 0.4398], ["O", 0.5997, 0.4531, 0.5317], ["O", 0.105, 0.162, 0.3634], ["O", 0.7021, 0.9281, 0.7903], ["O", 0.933, 0.6699, 0.8985], ["La", 0.5444, 0.2911, 0.8011], ["O", 0.2524, 0.7773, 0.7671], ["Ta", 0.8171, 0.5803, 0.7416], ["La", 0.6818, 0.8293, 0.694], ["O", 0.3635, 0.4539, 0.3738], ["O", 0.0734, 0.3624, 0.6309], ["Ta", 0.6896, 0.0689, 0.8298], ["O", 0.3589, 0.198, 0.3839], ["H", 0.0763, 0.579, 0.2656], ["H", 0.8506, 0.4563, 0.2317], ["H", 0.0567, 0.597, 0.2088], ["H", 0.1553, 0.9657, 0.309], ["H", 0.625, 0.1838, 0.9052], ["H", 0.2565, 0.6672, 0.8793], ["H", 0.6905, 0.9872, 0.9267], ["H", 0.0192, 0.6741, 0.8986]]}, "structure_after_r2scan": {"lattice_angstrom": [[11.46, 0.0, 0.0], [-5.73, 9.924, 0.0], [0.0, 0.0, 26.231]], "sites_fractional": [["Mo", 0.2437, 0.7034, 0.0631], ["Se", 0.9083, 0.3698, 0.999], ["Se", 0.9083, 0.3692, 0.1257], ["Mo", 0.4083, 0.0355, 0.0629], ["Se", 0.0774, 0.7032, 0.9999], ["Se", 0.0756, 0.7042, 0.1252], ["Mo", 0.2427, 0.2033, 0.0625], ["Se", 0.9091, 0.8697, 0.9985], ["Se", 0.9089, 0.8694, 0.1257], ["Mo", 0.409, 0.5363, 0.0627], ["Se", 0.076, 0.2033, 0.9991], ["Se", 0.076, 0.2035, 0.1258], ["Mo", 0.5752, 0.8693, 0.0634], ["Se", 0.2427, 0.5371, 0.9992], ["Se", 0.2421, 0.5358, 0.1262], ["Mo", 0.5756, 0.3703, 0.0629], ["Se", 0.2428, 0.0365, 0.9989], ["Se", 0.2418, 0.0365, 0.126], ["Mo", 0.7424, 0.703, 0.0622], ["Se", 0.4093, 0.3702, 0.9992], ["Se", 0.4088, 0.3698, 0.1262], ["Mo", 0.9098, 0.0363, 0.0626], ["Se", 0.5751, 0.7034, 0.9993], ["Se", 0.576, 0.7023, 0.1262], ["Mo", 0.7421, 0.2034, 0.0628], ["Se", 0.4094, 0.8694, 0.9997], ["Se", 0.4091, 0.8698, 0.1269], ["Mo", 0.9084, 0.5361, 0.0626], ["Se", 0.5748, 0.2025, 0.9999], ["Se", 0.5752, 0.203, 0.1262], ["Mo", 0.0758, 0.8706, 0.0622], ["Se", 0.7418, 0.5358, 0.999], ["Se", 0.7425, 0.5371, 0.1262], ["Mo", 0.0753, 0.37, 0.0624], ["Se", 0.7422, 0.0362, 0.0005], ["Se", 0.7432, 0.0369, 0.1263], ["La", 0.2982, 0.461, 0.7794], ["O", 0.0915, 0.9035, 0.5701], ["O", 0.2382, 0.9722, 0.4984], ["Ta", 0.5253, 0.415, 0.6705], ["Ta", 0.9184, 0.1061, 0.7713], ["O", 0.128, 0.3534, 0.4379], ["O", 0.2664, 0.9044, 0.3995], ["O", 0.8339, 0.4872, 0.336], ["O", 0.0189, 0.79, 0.4541], ["O", 0.1496, 0.9363, 0.8407], ["O", 0.9941, 0.5296, 0.2303], ["Ta", 0.011, 0.1916, 0.5883], ["O", 0.8239, 0.7584, 0.3708], ["O", 0.8251, 0.0488, 0.6037], ["O", 0.5251, 0.6773, 0.7626], ["La", 0.6231, 0.0523, 0.4874], ["O", 0.2628, 0.7942, 0.8847], ["O", 0.3547, 0.3648, 0.4667], ["O", 0.0866, 0.8202, 0.6629], ["O", 0.5252, 0.1051, 0.4225], ["O", 0.8679, 0.8483, 0.6334], ["Ta", 0.0275, 0.9537, 0.673], ["O", 0.6119, 0.5293, 0.3006], ["O", 0.8176, 0.1448, 0.4365], ["Ta", 0.673, 0.4079, 0.3032], ["Ta", 0.3454, 0.7855, 0.3139], ["O", 0.0474, 0.9142, 0.3298], ["O", 0.8467, 0.1881, 0.7248], ["O", 0.725, 0.3822, 0.238], ["O", 0.4765, 0.9174, 0.8118], ["O", 0.9646, 0.0241, 0.5382], ["La", 0.8501, 0.5368, 0.5097], ["O", 0.5752, 0.0789, 0.6766], ["La", 0.432, 0.7524, 0.5807], ["O", 0.7391, 0.5342, 0.798], ["La", 0.0039, 0.6814, 0.369], ["O", 0.6248, 0.7504, 0.6078], ["Ta", 0.2947, 0.0193, 0.5745], ["Ta", 0.4142, 0.0818, 0.37], ["O", 0.9484, 0.2671, 0.5327], ["La", 0.8847, 0.7692, 0.8406], ["Ta", 0.0735, 0.7246, 0.599], ["Ta", 0.5477, 0.7678, 0.8253], ["O", 0.4196, 0.373, 0.7283], ["Ta", 0.2916, 0.8934, 0.822], ["O", 0.3782, 0.5595, 0.5301], ["O", 0.8175, 0.772, 0.5153], ["O", 0.5906, 0.6963, 0.425], ["O", 0.3776, 0.6325, 0.8448], ["O", 0.1436, 0.1137, 0.4599], ["Ta", 0.9555, 0.3002, 0.4626], ["O", 0.6668, 0.7315, 0.8568], ["O", 0.6486, 0.3654, 0.719], ["Ta", 0.7795, 0.877, 0.5702], ["O", 0.1588, 0.6826, 0.3086], ["O", 0.8946, 0.6028, 0.596], ["O", 0.4858, 0.0756, 0.5558], ["Ta", 0.1783, 0.0928, 0.7987], ["O", 0.1062, 0.6931, 0.528], ["O", 0.2924, 0.8564, 0.5977], ["O", 0.8992, 0.7605, 0.7441], ["O", 0.3827, 0.8196, 0.4881], ["O", 0.4282, 0.4317, 0.6173], ["O", 0.984, 0.0129, 0.8186], ["O", 0.4174, 0.7448, 0.3699], ["Ta", 0.2359, 0.2697, 0.4057], ["O", 0.8371, 0.3409, 0.6526], ["O", 0.5979, 0.1762, 0.8711], ["O", 0.8998, 0.9351, 0.4378], ["O", 0.6684, 0.5899, 0.6859], ["O", 0.1402, 0.4674, 0.7268], ["O", 0.5864, 0.3114, 0.6291], ["O", 0.5479, 0.2416, 0.3315], ["O", 0.2974, 0.0682, 0.6409], ["O", 0.3586, 0.0738, 0.7898], ["Ta", 0.3713, 0.3926, 0.5388], ["O", 0.1635, 0.6487, 0.4267], ["Ta", 0.0277, 0.4579, 0.6758], ["O", 0.9332, 0.5278, 0.7196], ["O", 0.4421, 0.7447, 0.2698], ["O", 0.151, 0.0254, 0.7322], ["Ta", 0.7113, 0.2314, 0.7024], ["O", 0.783, 0.9438, 0.3294], ["Ta", 0.2214, 0.8048, 0.465], ["O", 0.3126, 0.2656, 0.824], ["Ta", 0.5643, 0.2754, 0.5596], ["O", 0.7103, 0.2912, 0.5234], ["O", 0.6414, 0.9507, 0.8833], ["O", 0.6519, 0.1905, 0.7767], ["La", 0.5926, 0.7107, 0.3261], ["O", 0.3685, 0.2081, 0.5495], ["O", 0.6486, 0.8885, 0.5287], ["La", 0.3394, 0.9068, 0.6918], ["O", 0.453, 0.797, 0.6675], ["O", 0.4064, 0.9731, 0.312], ["Ta", 0.93, 0.9717, 0.3647], ["O", 0.1059, 0.2221, 0.7684], ["Ta", 0.0497, 0.9545, 0.4927], ["O", 0.1891, 0.2873, 0.5551], ["O", 0.9031, 0.9859, 0.7162], ["O", 0.9234, 0.4381, 0.4506], ["O", 0.0819, 0.1071, 0.6343], ["O", 0.8564, 0.1759, 0.8288], ["O", 0.7515, 0.5668, 0.4399], ["Ta", 0.7603, 0.7297, 0.4413], ["O", 0.1321, 0.6116, 0.6351], ["La", 0.3412, 0.5864, 0.4388], ["O", 0.5729, 0.4345, 0.5342], ["O", 0.0643, 0.1547, 0.3672], ["O", 0.7047, 0.9525, 0.7837], ["O", 0.94, 0.6638, 0.8948], ["La", 0.5354, 0.3053, 0.804], ["O", 0.2196, 0.7859, 0.768], ["Ta", 0.8035, 0.579, 0.7325], ["La", 0.6588, 0.8188, 0.6939], ["O", 0.3294, 0.432, 0.3727], ["O", 0.0513, 0.3314, 0.6341], ["Ta", 0.6675, 0.0787, 0.828], ["O", 0.3095, 0.1667, 0.3767], ["H", 0.0369, 0.5608, 0.264], ["H", 0.8251, 0.4295, 0.2334], ["H", 0.0619, 0.5977, 0.2082], ["H", 0.1368, 0.9856, 0.3205], ["H", 0.5843, 0.1599, 0.9075], ["H", 0.292, 0.728, 0.8863], ["H", 0.66, 0.9449, 0.9187], ["H", 0.026, 0.6728, 0.9031]]}, "definitions": "The barrier for holes is the channel's valence edge less the insulator's, and that for electrons is the insulator's conduction edge less the channel's. By our own rule, the glass's valence edge passes over one filled level for every 20 anions, which in oxides usually puts it 0.2 to 0.7 eV under the highest, and with nitrogen can put it further. Its conduction edge passes over up to as many empty levels that are spread over fewer than ten atoms.", "run_times": ["r²SCAN and HSE06 on the channel in our DFT code, 2 runs (3 to 12 atoms): 10 to 58 s each on 16 vCPUs (AMD EPYC).", "melt, quench and vibrations of the glass with PET-MAD, 6 runs (96 atoms): 793 to 2,011 s each on 4 vCPUs (AMD EPYC, Intel Xeon).", "r²SCAN relaxation of the glass in our DFT code, 6 runs (96 atoms): 142 to 574 s each on 16 vCPUs (AMD EPYC, Intel Xeon).", "levels of the glass in our DFT code, once with HSE06 and twice with dielectric-dependent PBE0, 6 runs (96 atoms): 222 to 411 s each on 16 vCPUs (AMD EPYC, Intel Xeon).", "melt and quench of the film with PET-MAD, 16 runs (127 atoms): 1,519 to 6,025 s each on 4 vCPUs (AMD EPYC).", "relaxation of the sheet on the film with PET-MAD and D3, 16 runs (163 atoms): 392 to 1,162 s each on 4 vCPUs (AMD EPYC).", "r²SCAN+rVV10 relaxation of the stack in our DFT code, 16 runs (163 atoms): 99 to 319 s each on 16 vCPUs (AMD EPYC, Intel Xeon)."]}